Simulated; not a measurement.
{"formula": "La2MgPdO6", "space_group": "P2_1/c", "property": "spin–orbit splittings at the band edges", "method": {"name": "r²SCAN with spin–orbit coupling", "program": "dft", "known_error": "In our tests on 11 semiconductors with no atom heavier than tellurium, r²SCAN's split-off energies were typically 5% under the measured ones (in Carrier and Wei, arXiv:cond-mat/0403409), while its gaps are usually too narrow, and its spin splittings have had only one test against measurement (Sakano et al., arXiv:1205.3005)."}, "notes": ["The bands, and so the gap, were made self-consistent with spin–orbit coupling, with no atom moved.", "The crystal has an inversion, which with time reversal keeps every level twofold, so no band's spins are split.", "Coordinates of k are in the reciprocal axes of the conventional cell.", "The remaining notes are on the crystal's structure and ground state.", "In our tests on compounds of Rh, Ir, Pd, Pt or Au with oxygen or a halogen, the gap in r²SCAN was typically 30 to 50% narrower than HSE06's, which may itself be too wide."], "values": {"r²SCAN_gap_without_the_coupling_eV": 2.09, "r²SCAN_gap_with_the_coupling_eV": 2.05, "valence_top_at": "zone-boundary point k = (0.5, 0.5, −0.5)", "conduction_bottom_at": "Γ", "valence_spin_splitting_meV": 0, "valence_spin_splitting_coefficient_α_eV_Å": 0, "conduction_spin_splitting_meV": 0, "conduction_spin_splitting_coefficient_α_eV_Å": 0}, "structure": {"cell": {"a": 5.579, "b": 5.611, "c": 9.656, "beta": 125.22}, "sites": [["La", "4e", 0.2581, 0.0384, 0.7499], ["Mg", "2a", 0, 0, 0], ["Pd", "2d", 0.5, 0, 0.5], ["O", "4e", 0.1731, 0.017, 0.253], ["O", "4e", 0.2587, 0.71, 0.0429], ["O", "4e", 0.3346, 0.2155, 0.0433]], "relaxed_in": "r²SCAN", "starting_structure": "a calculated one from the Alexandria database"}, "ground_state": {"method": "r²SCAN", "program": "dft", "energy_above_hull_meV_per_atom": 0, "magnetic_order": "none"}, "notes_on_the_results": {"notes": ["Without the coupling, neither edge is a threefold level that lies clear of the other bands, so no split-off energy is given."]}, "run_times": {"this_property": ["r²SCAN+SOC single point with band energies (20 atoms, 36 k-points, with a search for the band edges): 4.0 min on 16 vCPUs (AMD EPYC)."]}}